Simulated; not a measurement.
{"formula": "BaSrSn3", "space_group": "Cmcm", "property": "optical response and colour of a metal", "method": {"name": "r²SCAN", "program": "dft", "known_error": "In our tests on 21 metals, its reflectance near 633 nm missed the measured one by 4 percentage points in the median, but by 19 to 28 in copper, TiN and AuAl₂, and in an earlier test by 38 in VN."}, "notes": ["The spectrum is that of independent particles, without local fields or spin–orbit coupling. The free electrons' damping isn't calculated, but taken as 0.1 eV. The transitions between bands are smeared by 0.1 eV, and their lifetimes, which would smooth peaks and dips, are left out.", "A reflectance is a flat surface's at normal incidence, and the colour is that of its mirror reflection in daylight. They and ε are means over polarisations. The film is free-standing and has that mean ε, and the sunlight is AM1.5G. The sphere is far smaller than the wavelength, and a value for a range is a mean over photon energy. The dip is the lowest clear local minimum from 390 to 750 nm, and its place is only rough.", "The lowest plasmon is taken as the first energy at which ε₁ rises through zero with an ε₂ under 2, or under 5 if that zero is sharp. The strongest peak of energy loss can lie far higher. Over 8 eV ε₁ often grazes zero, so the plasmon can be many eV wide, and another zero could have counted. Its energy hasn't been tested against measurement."], "values": {"unscreened_plasma_energy_of_free_electrons_eV": 2.8, "least_unscreened_plasma_energy_over_polarisations_eV": 1.65, "polarisation_of_plasmon_and_onset": "along c", "lowest_plasmon_eV": 11.01, "interband_onset_eV": null, "reflectance_percent": {"450 nm": 46, "550 nm": 39, "633 nm": 43, "650 nm": 44}, "permittivity_at_633_nm": {"ε1": 2.0, "ε2": 12}, "dip_in_reflectance": {"wavelength_nm": 570, "reflectance_percent": 39}, "interband_ε2": {"0.5 eV": 16, "0.75 eV": 20, "1 eV": 20, "1.25 eV": 17, "1.5 eV": 22, "2 eV": 11, "3 eV": 11, "5 eV": 5.9}, "colour_CIELAB": {"L*": 70, "a*": 4, "b*": -6, "C*": 7}, "sunlight_absorbed_by_an_opaque_piece_percent": 54, "daylight_through_a_10_nm_film_percent": 35, "width_of_hyperbolic_range_eV": 0.2, "absorption_of_a_small_sphere_in_water_um2_per_um3": {"400 to 700 nm": 14, "700 to 1350 nm": 7.4}, "mean_interband_ε2_from_800_to_2500_nm": 19}, "structure": {"cell": {"a": 5.049, "b": 31.035, "c": 4.611}, "sites": [["Ba", "4c", 0, 0.0776, 0.25], ["Sr", "4c", 0, 0.7961, 0.25], ["Sn", "4c", 0, 0.3736, 0.25], ["Sn", "4c", 0, 0.4726, 0.25], ["Sn", "4c", 0, 0.685, 0.25]], "relaxed_in": "r²SCAN", "starting_structure": "a calculated one from the Alexandria database"}, "ground_state": {"method": "r²SCAN", "program": "dft", "energy_above_hull_meV_per_atom": 55, "magnetic_order": "none"}, "notes_on_the_results": {"notes": ["The free electrons' plasma energy is 2.80 eV (3.0 along a, 1.7 along b and 3.5 along c). The plasmon is given for light polarised along c, where the crystal conducts best. That polarisation's ε₁ first rises through zero at 0.72 eV, but with an ε₂ of 12 that is too damped to count as a plasmon. The lowest zero that is sharp, or has little loss, is the plasmon at 11.01 eV.", "Up to 8 eV, the mean ε₂ of the transitions between bands has local peaks of 20 at 0.8 eV, 23 at 1.6 eV and 15 at 2.6 eV. For light polarised along c, the ε₂ of the transitions between bands is already over 1 at 0.3 eV, the lowest energy that is looked at, so no onset is given. A clear window, in which it stays under 1 just above the plasmon, is looked for only where the plasmon lies under 5 eV.", "At 633 nm, by axis, ε is 5.7 + 5.7i along a, −4.8 + 13i along b and 5.3 + 16i along c. Depending on the polarisation, it reflects 27% along a, 56% along b and 45% along c, a contrast of 29 points.", "Between 0.5 and 5 eV, a small sphere of it in water absorbs with its most prominent peak at 1.16 eV, where its cross-section for each volume is 8.8 μm² per μm³ and ε is −0.62 + 5.3i for the polarisation that absorbs most. By 5 eV that cross-section has risen further, to 92. The sphere's plasmon needs ε₁ near −3.5 and a small ε₂.", "From 0.45 eV to 0.65 eV the crystal is hyperbolic: ε₁ is negative for one polarisation and positive for another, and in both larger in size than ε₂. The loss matters least at 0.55 eV, where ε is −22 + 17i along a, 37 + 28i along b and −17 + 15i along c. Its lower end is set by the positive ε₁, and just beyond it ε is 28 + 29i along b. Its upper end is set by the positive ε₁, and just beyond it ε is 38 + 40i along b."]}, "run_times": {"this_property": ["r²SCAN single point with independent-particle optics (10 atoms, 168 k-points, 84-point k-mesh for the optics, 180 bands, k·p interpolation between the k-points): 1.9 min on 4 vCPUs (AMD EPYC)."]}}